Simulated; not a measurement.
{"formula": "MnPt6Ag", "space_group": "P4/mmm", "property": "plasma frequency and Fermi velocity", "method": {"name": "r²SCAN", "program": "The DFT code and BoltzTraP2 26.3.1", "known_error": "In our tests on 28 metals, its plasma frequencies missed the measured ones by 13% in the median and were mostly too high, most of all in the magnets Fe and FeSn, at 1.7 and 2.6 times the measured."}, "notes": ["BoltzTraP2 interpolated the bands from 1377 irreducible k-points. The sums over the Fermi surface are at 300 K, without spin–orbit coupling. The plasma frequency is Drude's, unscreened. All electrons are taken to have one mean free path λ, which isn't calculated. Correlations that make electrons heavier are left out.", "These are the figures of the magnetic order that is given, and can change much with that order.", "The remaining notes are on the crystal's structure and ground state.", "r²SCAN can give a metal moments that are too large, or that the real one lacks, and can choose the wrong order."], "values": {"plasma_frequency_eV": 4.59, "rms_fermi_velocity_1e5_m_per_s": 3.84, "resistivity_times_mean_free_path_1e-16_ohm_m2": 10.0, "lowest_plasma_frequency_eV": 4.24, "highest_plasma_frequency_eV": 4.75, "resistivity_times_mean_free_path_along_best_axis_1e-16_ohm_m2": 9.39, "resistivity_times_mean_free_path_along_worst_axis_1e-16_ohm_m2": 11.6}, "structure": {"cell": {"a": 3.937, "c": 7.891}, "sites": [["Mn", "1a", 0, 0, 0], ["Pt", "1c", 0.5, 0.5, 0], ["Pt", "1d", 0.5, 0.5, 0.5], ["Pt", "4i", 0, 0.5, 0.2431], ["Ag", "1b", 0, 0, 0.5]], "relaxed_in": "r²SCAN", "starting_structure": "a calculated one from the Alexandria database"}, "ground_state": {"method": "r²SCAN", "program": "dft", "energy_above_hull_meV_per_atom": 27, "magnetic_order": "antiferromagnetic"}, "notes_on_the_results": {"notes": ["The plasma frequency is 4.75 eV in the ab plane and 4.24 along c, with a root mean square of 4.59. On their own k-mesh, these sums have 0.84 states per eV and atom at the Fermi level.", "The resistivity times λ is 9.39 × 10⁻¹⁶ Ω m² in the ab plane and 11.6 along c, with a harmonic mean of 10.0."]}, "run_times": {"this_property": ["r²SCAN single point with band energies, 14 runs (16 atoms, 392 k-points, spin-polarised): from 29 s (bands at 44 k-points) to 90 s (bands at 320 k-points) on 16 vCPUs (AMD EPYC), summing to 15 min.", "BoltzTraP2, band interpolation and Boltzmann transport, 5 runs (16 atoms, 24 bands): from 4 s (44 irreducible k-points) to 20 s (1,377 irreducible k-points) on 4 vCPUs (AMD EPYC), summing to 44 s.", "Together these used 4.0 vCPU-hours."]}}